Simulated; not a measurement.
{"formula": "(XeF2)(N2O4)", "space_group": "P-1", "property": "refractive index and optical absorption", "method": {"name": "r²SCAN+rVV10 by independent particles, moved to HSE06's gap, without excitons, local fields, phonons or spin–orbit coupling", "program": "dft", "known_error": "In our tests on three crystals of molecules or rare-gas atoms the refractive index was 6 to 9% too high, partly because their relaxed cells are denser than the measured ones."}, "notes": ["Local fields, which are strong in a molecule or a molecular ion, would lower the index most along its bonds, and can halve the birefringence. If p, d or f levels of Xe form a band edge, spin–orbit coupling mixes them, which can brighten a weak or forbidden transition, though not one that parity forbids, and can shrink the spread between polarisations.", "The onsets rest on HSE06's gap, which is too narrow in such crystals, and leave out excitons, which lower a real edge and so take back much of that error, or reverse it. In our two tests, that gap lay 0.3 and 0.4 eV above the measured edge of absorption.", "Coordinates of k are in the reciprocal axes of the conventional cell.", "The remaining notes are on the crystal's structure and ground state.", "In a crystal of molecules, the gap in r²SCAN+rVV10 was typically 35 to 45% narrower than by G₀W₀ in our tests."], "values": {"refractive_index_at_long_wavelengths": 1.74, "electronic_permittivity": 3.03, "refractive_index_at_589_nm": 1.78, "refractive_index_at_589_nm_by_polarisation": {"at 16° from c": 1.65, "at 20° from b": 1.79, "at 16° from a": 1.9}, "birefringence_at_long_wavelengths": 0.241, "birefringence_at_589_nm": 0.256, "abbe_number": 26, "onset_of_direct_absorption_at_1_per_μm_eV": 4.4, "onset_above_band_gap_eV": 0.42, "onset_of_direct_absorption_at_10_per_μm_eV": 4.83, "direct_absorption_at_589_nm_per_μm": 0, "efficiency_of_an_ideal_solar_cell_0.5_μm_thick_by_direct_absorption_percent": 0.0}, "structure": {"cell": {"a": 4.544, "b": 5.008, "c": 6.187, "alpha": 79.25, "beta": 88.39, "gamma": 80.56}, "sites": [["Xe", "1a", 0, 0, 0], ["N", "2i", 0.4984, 0.6373, 0.5727], ["O", "2i", 0.2829, 0.8082, 0.5347], ["O", "2i", 0.2885, 0.3907, 0.314], ["F", "2i", 0.2964, 0.233, 0.8536]], "relaxed_in": "r²SCAN+rVV10", "starting_structure": "a measured one from the Crystallography Open Database"}, "ground_state": {"method": "r²SCAN+rVV10", "program": "dft", "energy_above_hull_meV_per_atom": 106, "magnetic_order": "none"}, "notes_on_the_results": {"notes": ["Every transition is moved up by 1.23 eV, which makes the least direct gap 4.16 eV, as in HSE06. The band gap in HSE06 is 3.98 eV, and without phonons nothing is absorbed between the two.", "The transition across r²SCAN+rVV10's least direct gap, at the zone-boundary point k = (0.5, 0.5, 0), is weak: its Kane energy 2|p|²/m is 0.04 eV, as a mean over polarisations. The first transition at that point whose mean Kane energy is 1 eV or more lies 1.91 eV higher.", "Some polarisation reaches 1 per μm at 4.27 eV, and at 4.82 eV all of them do, a spread of 0.55 eV. The first polarisation lies at 31° from b and the last at 17° from a, 75° apart.", "Up to 11 eV, the mean ε₂, smoothed by 0.1 eV, has peaks of 0.80 at 4.9 eV, 4.6 at 6.1 eV and 6.6 at 7.2 eV."]}, "run_times": {"this_property": ["HSE06 single point with band energies (9 atoms, 75 k-points, bands at 6 k-points): 11 s on 16 vCPUs (AMD EPYC).", "r²SCAN+rVV10 single point with independent-particle optics (9 atoms, 140 k-points, 58 bands, k·p interpolation between the k-points): 37 s on 4 vCPUs (AMD EPYC).", "r²SCAN+rVV10 single point with independent-particle optics (9 atoms, 140 k-points, 1 k-point for the optics, 16 empty bands): 29 s on 4 vCPUs (AMD EPYC).", "Together these used 7.3 vCPU-minutes."]}}